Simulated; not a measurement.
{"formula": "RbHgRhCl6", "space_group": "P312", "property": "spin–orbit splittings at the band edges", "method": {"name": "r²SCAN with spin–orbit coupling", "program": "dft", "known_error": "In our tests on 11 semiconductors with no atom heavier than tellurium, r²SCAN's split-off energies were typically 5% under the measured ones (in Carrier and Wei, arXiv:cond-mat/0403409), while its gaps are usually too narrow, and its spin splittings have had only one test against measurement (Sakano et al., arXiv:1205.3005)."}, "notes": ["The bands, and so the gap, were made self-consistent with spin–orbit coupling, with no atom moved.", "Coordinates of k are in the reciprocal axes of the conventional cell.", "The remaining notes are on the crystal's structure and ground state.", "In our tests on compounds of Rh, Ir, Pd, Pt or Au with oxygen or a halogen, the gap in r²SCAN+rVV10 was typically 30 to 50% narrower than HSE06's, which may itself be too wide."], "values": {"r²SCAN_gap_without_the_coupling_eV": 2.29, "r²SCAN_gap_with_the_coupling_eV": 2.26, "valence_top_at": "near k = (0.46, 0.08, 0.5)", "conduction_bottom_at": "near k = (0.67, −0.33, 0.21)", "valence_spin_splitting_meV": 11, "valence_spin_splitting_coefficient_α_eV_Å": 0.07, "conduction_spin_splitting_meV": 3}, "structure": {"cell": {"a": 6.578, "c": 7.04}, "sites": [["Rb", "1a", 0, 0, 0], ["Hg", "1d", "1/3", "2/3", 0.5], ["Rh", "1f", "2/3", "1/3", 0.5], ["Cl", "6l", 0.3829, 0.0391, 0.6942]], "relaxed_in": "r²SCAN+rVV10", "starting_structure": "a calculated one from the Alexandria database"}, "ground_state": {"method": "r²SCAN+rVV10", "program": "dft", "energy_above_hull_meV_per_atom": 45, "magnetic_order": "none"}, "notes_on_the_results": {"notes": ["Without the coupling, neither edge is a threefold level that lies clear of the other bands, so no split-off energy is given.", "Spins at the valence edge: the band's two branches lie 11 meV apart. The edge lies 0.080 Å⁻¹ from L, where time reversal makes them meet, and 1.4 meV higher than the band there. Near L they part by 2αk, with a linear coefficient α of 0.07 eV Å across [0 0 1] and next to nothing along it. The spins point towards the point or away from it, in a radial pattern. Their component along any one axis makes up at most 56% of their squared length, with each direction of k weighted by its splitting squared. The points that are equivalent to it, or nearly, have other axes, and over them all the share is 50%. Rashba's pattern makes up 0% of the spins' squared length, with the same weights.", "Spins at the conduction edge: the band's two branches lie 3.0 meV apart. The edge is a valley away from the k-points at which time reversal makes them meet, so it has no linear coefficient."]}, "run_times": {"this_property": ["r²SCAN single point, 2 runs (9 atoms): 14 s (4×4×4 k-mesh) and 28 s (192 k-points) on 4 vCPUs (Intel Xeon).", "r²SCAN single point with band energies, 3 runs (9 atoms, 4×4×4 k-mesh): from 29 s (bands at 12 k-points) to 43 s (bands at 50 k-points) on 4 vCPUs (Intel Xeon), summing to 1.8 min.", "r²SCAN+SOC single point with band energies (9 atoms, 4×4×4 k-mesh, with a search for the band edges over many further k-points): 17 s on 16 vCPUs (AMD EPYC).", "Together these used 15 vCPU-minutes."]}}